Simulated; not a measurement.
{"formula": "PuRh3B2", "space_group": "P6/mmm", "property": "orbital make-up of the electronic states", "method": {"name": "r²SCAN, with Löwdin's projections of the states", "program": "our DFT code", "known_error": "In our tests on 61 crystals, our DFT code and VASP agreed within 0.05 eV on a centre and 1 point on a share nine times in ten, but another choice of orbitals often changes a share by 10 to 60% of itself, and typically moves a centre by 0.1 eV, or by 0.3 for an early metal's d and 0.7 for a metal's p."}, "notes": ["Our DFT code projects the states on free atoms' orbitals, made orthogonal by Löwdin's method, and our own script averages over energy, so counts and shares are approximate.", "A shell's centre is the mean energy of the middle 80% of its filled states, over all its element's atoms, and its marks are the means around their 10% and 90% points. Its count includes its share of the bonds, so a formally empty shell has one too.", "Energies are from the Fermi level, and states are counted down to −12 eV, or −17 for Pu 6d and B 2p. A shell may have gaps between its marks, so its centre is a mean and needn't be a level. Weight in a distant band can pull a mark far out, and the centre too.", "In reality the 5f states of Pu are much changed by spin–orbit coupling and by correlation, which are left out, so their figures are only a rough guide.", "Densities of states are of both spins, and are converged to about 5%, except beside narrow peaks and in dips. Those at the Fermi level are averaged over about 0.1 eV, so beside a steep edge they take in its tail.", "The rest of the states lies in shells that aren't named, such as most elements' outer s, or in no orbital, as between the atoms. Most metals' empty p shells aren't projected on, so their neighbours' counts and shares take in part of that weight.", "The d shell of Pu is wide enough to take in part of the neighbours' states, so its weight in the filled states and at the Fermi level can be too high.", "The remaining notes are on the crystal's structure and ground state.", "A partly filled 5f shell has several states in r²SCAN, and a calculation can end in one that is up to 0.1 eV per atom above the lowest, with another gap and another ranking of the magnetic orders. In our tests, r²SCAN's volumes for metals with moments on plutonium ran from 6% too small to 10% too large.", "The ground state's moments on plutonium are the spins alone, without the orbital moments that spin–orbit coupling brings. The real moments on plutonium, and their order, may be quite different, and in many such metals they vanish.", "DFT can miss strong correlation in the 5f bands of plutonium, so the real states at the Fermi level may be quite different.", "r²SCAN can give a metal moments that are too large, or that the real one lacks, and can choose the wrong order."], "caution": "The crystal's structure or ground state is in some doubt; see the notes after the results.", "values": {"filled_shells": {"Pu 6d": {"electrons_per_atom": 2.2, "centre_eV": -3.3, "lower_mark_eV": -7.7, "upper_mark_eV": -0.9}, "Pu 5f": {"electrons_per_atom": 5.4, "centre_eV": -0.99, "lower_mark_eV": -2.2, "upper_mark_eV": -0.3}, "Rh 4d": {"electrons_per_atom": 8.1, "centre_eV": -3.55, "lower_mark_eV": -6.4, "upper_mark_eV": -1.6}, "B 2p": {"electrons_per_atom": 2.3, "centre_eV": -4.64, "lower_mark_eV": -6.8, "upper_mark_eV": -1.6}}, "states_at_the_fermi_level_per_eV_per_atom": 0.43, "mean_states_per_eV_per_atom_in_ranges_from_the_fermi_level": {"−1.5 to 0 eV": 0.84, "−0.3 to 0 eV": 0.48, "0 to 0.3 eV": 0.46, "0 to 1.5 eV": 0.63}, "shares_at_the_fermi_level_percent": {"Rh 4d": 47, "Pu 5f": 33, "B 2p": 9, "Pu 6d": 6, "the rest": 5}, "states_at_the_fermi_level_per_eV_per_atom_of_its_element": {"Pu 6d": 0.16, "Pu 5f": 0.85, "Rh 4d": 0.4, "B 2p": 0.11}}, "structure": {"cell": {"a": 5.626, "c": 2.889}, "sites": [["Pu", "1a", 0, 0, 0], ["Rh", "3g", 0.5, 0, 0.5], ["B", "2c", "1/3", "2/3", 0]], "relaxed_in": "r²SCAN", "starting_structure": "a calculated one from the Materials Project"}, "ground_state": {"method": "r²SCAN", "program": "our DFT code", "energy_above_hull_meV_per_atom": 0, "magnetic_order": "antiferromagnetic"}, "notes_on_the_results": {"notes": ["Within 1.5 eV of the Fermi level the density of states, per eV and atom and averaged over about 0.1 eV, is highest (1.50) at −1.35 eV. It stays above half of that from −1.53 to −1.12 eV, which reaches beyond those 1.5 eV. Within 1.5 eV of the Fermi level it is lowest (0.43) at the Fermi level.", "The remaining notes are on the crystal's structure and ground state.", "Spin–orbit coupling takes the ground state's density of states at the Fermi level from 0.43 to 0.77 per eV per atom. So large a change may come from a sharp peak, and is then unreliable."]}, "run_times": {"this_property": ["Our DFT code, r²SCAN single point with density of states (12 atoms, 336 k-points, 1,932-point k-mesh for the density of states, spin-polarised): 86 s on 16 vCPUs (AMD EPYC)."]}}